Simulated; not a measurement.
{"formula": "Y5Sn4", "space_group": "Pnma", "property": "Bader charges", "method": {"name": "r²SCAN, with Bader's analysis of the density", "program": "our DFT code", "known_error": "In our tests on over 100 crystals, our DFT code's and VASP's mean charges of an element differed by 0.01 e in the median, and by about 0.3 e at most, in perchlorates, where our DFT code's match a calculation with all the electrons."}, "notes": ["Sites are numbered by element in the order of the structure's list, and are given only where an element's atoms differ by 0.05 e or more.", "A Bader charge is not an oxidation state: in a salt it's usually smaller, and in an alloy it also counts how the atoms share the space.", "Our own script averages the atoms' charges, and gives any maximum of the density on a bond between two like atoms of a non-metal or metalloid to those atoms.", "Electrons between the atoms, as in an electride, count as an atom's unless the density has a maximum there.", "The values leave out spin–orbit coupling."], "values": {"mean_charges_e": {"Y": 1.57, "Sn": -1.96}, "charges_of_unlike_sites_e": {"Y1": 1.53, "Y2": 1.61, "Y3": 1.55, "Sn1": -1.88, "Sn2": -1.88, "Sn3": -2.05}, "mean_basin_volumes_Å3": {"Y": 18.1, "Sn": 41.3}}, "structure": {"cell": {"a": 8.094, "b": 15.51, "c": 8.15}, "sites": [["Y", "4c", 0.2141, 0.25, 0.0032], ["Y", "8d", 0.0371, 0.1011, 0.6761], ["Y", "8d", 0.1185, 0.6194, 0.84], ["Sn", "4c", 0.0802, 0.25, 0.3788], ["Sn", "4c", 0.3447, 0.25, 0.6444], ["Sn", "8d", 0.2212, 0.0435, 0.0304]], "relaxed_in": "r²SCAN", "starting_structure": "a calculated one from the Materials Project"}, "ground_state": {"method": "r²SCAN", "program": "our DFT code", "energy_above_hull_meV_per_atom": 0, "magnetic_order": "none"}, "run_times": {"this_property": ["Our DFT code, r²SCAN single point with Bader charges (36 atoms, 100 k-points): 73 s on 16 vCPUs (AMD EPYC)."]}}